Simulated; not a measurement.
{"formula": "CsInBrCl", "space_group": "R3m", "property": "refractive index and optical absorption", "method": {"name": "r²SCAN+rVV10 by independent particles, moved to HSE06's gap, without excitons, local fields, phonons or spin–orbit coupling", "program": "dft", "known_error": "In our tests on 54 crystals with direct gaps over 1.2 eV, it missed the refractive index measured below the gap by 3% on average, while Abbe numbers were about a quarter too high, and absorption near the edge was often only half the measured."}, "notes": ["The onsets share the error of HSE06's gap. In our tests on 31 oxides and halides of Zn, Cd, Ga, In, Ge, Sn or Sb, HSE06's gap was nearly always narrower than the measured one, by 0.55 eV on average.", "Coordinates of k are in the reciprocal axes of the conventional cell.", "The remaining notes are on the crystal's structure and ground state.", "The gap of a halide in r²SCAN+rVV10 is typically 25 to 35% too narrow, by our tests."], "structure": {"cell": {"a": 4.634, "c": 24.667}, "sites": [["Cs", "3a", 0, 0, 0], ["In", "3a", 0, 0, 0.1606], ["Br", "3a", 0, 0, 0.5709], ["Cl", "3a", 0, 0, 0.7524]], "relaxed_in": "r²SCAN+rVV10", "starting_structure": "a calculated one from the Alexandria database"}, "values": {"refractive_index_at_long_wavelengths": 1.9, "electronic_permittivity": 3.62, "refractive_index_at_589_nm": 1.98, "refractive_index_at_589_nm_by_polarisation": {"across c": 1.96, "along c": 2.0}, "birefringence_at_long_wavelengths": 0.027, "birefringence_at_589_nm": 0.034, "abbe_number": 17, "onset_of_direct_absorption_at_1_per_μm_eV": 3.68, "onset_above_band_gap_eV": 0.18, "onset_of_direct_absorption_at_10_per_μm_eV": 4.35, "direct_absorption_at_589_nm_per_μm": 0, "efficiency_of_an_ideal_solar_cell_0.5_μm_thick_by_direct_absorption_percent": 0.6}, "ground_state": {"method": "r²SCAN+rVV10", "program": "dft", "energy_above_hull_meV_per_atom": 127, "magnetic_order": "none"}, "notes_on_the_results": {"notes": ["Every transition is moved up by 0.54 eV, which makes the least direct gap 3.60 eV, as in HSE06. The band gap in HSE06 is 3.50 eV, and without phonons nothing is absorbed between the two.", "The transition across r²SCAN+rVV10's least direct gap, at the zone-boundary point k = (0, 0, 1.5), is allowed: its Kane energy 2|p|²/m is 1.50 eV, as a mean over polarisations (0.00 across c and 4.5 along c).", "Some polarisation reaches 1 per μm at 3.61 eV, and at 4.29 eV all of them do, a spread of 0.68 eV. By axis, it is first reached at 4.29 eV across c and 3.61 eV along c.", "Up to 11 eV, the mean ε₂, smoothed by 0.1 eV, has 6 peaks, of which the lowest in energy and the most prominent are 4.0 at 4.6 eV, 4.2 at 5.1 eV, 9.3 at 6.1 eV and 4.0 at 7.4 eV."]}, "run_times": {"this_property": ["HSE06 single point with band energies (4 atoms, 64 k-points, bands at 3 k-points): 19 s on 16 vCPUs (Intel Xeon).", "r²SCAN+rVV10 single point with independent-particle optics (4 atoms, 108 k-points, 45 bands, k·p interpolation between the k-points): 27 s on 4 vCPUs (Intel Xeon).", "r²SCAN+rVV10 single point with independent-particle optics (4 atoms, 108 k-points, 1 k-point for the optics, 11 empty bands): 17 s on 4 vCPUs (Intel Xeon).", "Together these used 8.0 vCPU-minutes."]}}